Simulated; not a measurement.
{"formula": "WSi2", "space_group": "P6_222", "property": "self-trapping of a carrier as a small polaron", "of": {"carrier": "hole"}, "method": {"name": "r²SCAN supercell at one k-point, searched from several distortions in PBEsol, with the carrier's self-interaction avoided by taking its energy from an orbital of the distorted, neutral cell and its forces from a run with a twentieth of it", "program": "VASP 6.6.1, with our DFT code for the permittivities", "known_error": "In 34 cases in oxides and halides, of which only three were free holes, it agreed with measurement on whether a carrier traps itself."}, "notes": ["A starting distortion around a single atom was calculated for W and Si.", "The values leave out spin–orbit coupling.", "The remaining notes are on the crystal's structure and ground state.", "A real form can lie above another if it is made at high pressure or temperature. DFT can also misrank two forms, as r²SCAN puts rutile above anatase, and hcp Co above bcc.", "In an intermetallic compound, boride, carbide or silicide of a transition metal, the gap in r²SCAN can be too wide as well as too narrow."], "structure": {"cell": {"a": 4.58, "c": 6.609}, "sites": [["W", "3c", 0.5, 0, 0], ["Si", "6i", 0.1636, 0.3272, 0]], "relaxed_in": "r²SCAN", "starting_structure": "a calculated one from the Materials Project"}, "values": {"trapping_energy_eV": 0.0}, "ground_state": {"method": "r²SCAN", "program": "our DFT code", "energy_above_hull_meV_per_atom": 72, "magnetic_order": "none"}, "notes_on_the_results": {"notes": ["The supercell has 72 atoms, and its images lie 10.3 Å apart. In that cell, at one mean-value k-point, away from Γ, VASP relaxed four starting distortions with PBEsol, in which none bound the hole, and then the likeliest of them with r²SCAN. In r²SCAN, at that k-point, the undistorted cell's highest filled orbital is 93% on W and 7% on Si, counting only what lies within spheres about the atoms.", "No self-trapped hole was found. From the likeliest starting structure it spread too far to count as localised in both functionals, even when the forces that it exerts on the atoms were artificially increased. So the trapping energy is given as 0. A large polaron, wider than the cell, isn't ruled out.", "The remaining notes are on the crystal's structure and ground state.", "The crystal lies 72 meV per atom above another structure of this formula, a measured one (COD 1532195) in space group I4/mmm."]}, "run_times": {"this_property": ["Our DFT code, r²SCAN single point (9 atoms, 100 k-points): 5 s on 4 vCPUs (AMD EPYC).", "Our DFT code, r²SCAN DFPT Γ-point phonons, permittivity and Born charges with their ground state (9 atoms, 245 k-points, 700-point k-mesh for the density and further k-points of its own for the field's response): 25 s on 16 vCPUs (AMD EPYC)."]}}